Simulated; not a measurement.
{"formula": "Rh6In3Sn2B2", "space_group": "P-62m", "property": "orbital make-up of the electronic states", "method": {"name": "r²SCAN, with Löwdin's projections of the states", "program": "our DFT code", "known_error": "In our tests on 61 crystals, our DFT code and VASP agreed within 0.05 eV on a centre and 1 point on a share nine times in ten, but another choice of orbitals often changes a share by 10 to 60% of itself, and typically moves a centre by 0.1 eV, or by 0.3 for an early metal's d and 0.7 for a metal's p."}, "notes": ["Our DFT code projects the states on free atoms' orbitals, made orthogonal by Löwdin's method, and our own script averages over energy, so counts and shares are approximate.", "A shell's centre is the mean energy of the middle 80% of its filled states, over all its element's atoms, and its marks are the means around their 10% and 90% points. Its count includes its share of the bonds, so a formally empty shell has one too.", "Energies are from the Fermi level, and states are counted down to −12 eV, or −17 for In 5s, In 5p, Sn 5s, Sn 5p and B 2p. A shell may have gaps between its marks, so its centre is a mean and needn't be a level. Weight in a distant band can pull a mark far out, and the centre too.", "Densities of states are of both spins, and are converged to about 5%, except beside narrow peaks and in dips. Those at the Fermi level are averaged over about 0.1 eV, so beside a steep edge they take in its tail.", "The rest of the states lies in shells that aren't named, such as most elements' outer s, or in no orbital, as between the atoms. Most metals' empty p shells aren't projected on, so their neighbours' counts and shares take in part of that weight.", "These states are calculated without spin–orbit coupling, which would split In 5p and Sn 5p."], "structure": {"cell": {"a": 6.567, "c": 5.618}, "sites": [["Rh", "6i", 0.2519, 0, 0.2577], ["In", "3f", 0.5941, 0, 0], ["Sn", "2d", "1/3", "2/3", 0.5], ["B", "1a", 0, 0, 0], ["B", "1b", 0, 0, 0.5]], "relaxed_in": "r²SCAN", "starting_structure": "a calculated one, made by putting other elements into a structure from the Materials Project or the Crystallography Open Database and relaxing it with the learned potential PET-OMat"}, "values": {"filled_shells": {"Rh 4d": {"electrons_per_atom": 8.3, "centre_eV": -2.6, "lower_mark_eV": -5.3, "upper_mark_eV": -0.9}, "In 5s": {"electrons_per_atom": 1.1, "centre_eV": -5.74, "lower_mark_eV": -8.7, "upper_mark_eV": -1.8}, "In 5p": {"electrons_per_atom": 1.9, "centre_eV": -3.69, "lower_mark_eV": -8.4, "upper_mark_eV": -0.8}, "Sn 5s": {"electrons_per_atom": 1.4, "centre_eV": -7.22, "lower_mark_eV": -8.9, "upper_mark_eV": -2.9}, "Sn 5p": {"electrons_per_atom": 2.4, "centre_eV": -3.01, "lower_mark_eV": -6.2, "upper_mark_eV": -0.8}, "B 2p": {"electrons_per_atom": 2.3, "centre_eV": -4.41, "lower_mark_eV": -7.0, "upper_mark_eV": -1.1}}, "states_at_the_fermi_level_per_eV_per_atom": 0.28, "mean_states_per_eV_per_atom_in_ranges_from_the_fermi_level": {"−1.5 to 0 eV": 0.84, "−0.3 to 0 eV": 0.34, "0 to 0.3 eV": 0.26, "0 to 1.5 eV": 0.3}, "shares_at_the_fermi_level_percent": {"Rh 4d": 49, "Sn 5p": 15, "In 5p": 14, "B 2p": 8, "In 5s": 4, "Sn 5s": 2, "the rest": 8}, "states_at_the_fermi_level_per_eV_per_atom_of_its_element": {"Rh 4d": 0.3, "In 5s": 0.044, "In 5p": 0.17, "Sn 5s": 0.041, "Sn 5p": 0.27, "B 2p": 0.15}}, "ground_state": {"method": "r²SCAN", "program": "our DFT code", "energy_above_hull_meV_per_atom": 11, "magnetic_order": "none"}, "notes_on_the_results": {"notes": ["Within 1.5 eV of the Fermi level the density of states, per eV and atom and averaged over about 0.1 eV, is highest (1.44) at −1.40 eV. Within 1.5 eV of the Fermi level it is lowest (0.22) at +0.90 eV."]}, "run_times": {"this_property": ["Our DFT code, r²SCAN single point with density of states (13 atoms, 252 k-points, 12×12×12 k-mesh for the density of states): 37 s on 16 vCPUs (AMD EPYC)."]}}